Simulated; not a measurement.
{"formula": "BaNi4Au8", "space_group": "I4/mmm", "property": "relaxed structure and formation energy", "method": {"name": "r²SCAN", "program": "dft", "known_error": "On magnetic metals in our tests, it missed measured formation enthalpies by 0.08 eV per atom and volumes by 2% on average. Its competing phases and elements may have used any of our builds. Put on one zero, their energies agreed within 0.13 meV per atom in nine of ten, but about one magnetic run in fifty ended in another state."}, "notes": ["A learned potential took the relaxation's first steps, and DFT finished it. No distortion of lower symmetry was looked for, except any that an order of spins or orbitals brings, so the crystal may be unstable against one.", "The values with spin–orbit coupling rest on a further run, with no atom moved and the spins started along c. All the others leave it out.", "The hull is built from a list of measured and predicted phases of these elements, in the same method. Most of those were relaxed by a learned potential and then loosely by DFT, which in a few left the potential's cell as it was.", "In our tests the cohesive energies of 22 transition metals missed by 0.4 eV per atom on average, and a compound carries its elements' errors in proportion.", "The states at the Fermi level are averaged over about 0.1 eV.", "A label such as Au1 counts that element's sites, in the structure's order.", "The formation energy is relative to bcc Ba, ferromagnetic fcc Ni and fcc Au.", "Our list of phases has no other structure of this formula, so none was compared.", "r²SCAN can give a metal moments that are too large, or that the real one lacks, and can choose the wrong order."], "caution": "Some of these results are doubtful; see the notes after them.", "values": {"formation_energy_eV_per_atom": -0.114, "energy_above_hull_meV_per_atom": 114, "cohesive_energy_eV_per_atom": 3.81, "band_gap_eV": 0.0, "states_at_fermi_level_per_eV_per_atom": 0.54, "unenhanced_sommerfeld_coefficient_mJ_per_K2_per_mol_of_atoms": 1.26, "density_g_per_cm3": 14.55, "volume_Å3_per_atom": 17.1, "magnetic_order": "antiferromagnetic", "kind_of_order_is_decided_in_this_method": false, "net_moment_μB_per_formula_unit": 0.0, "formation_energy_with_spin_orbit_eV_per_atom": -0.12, "band_gap_with_spin_orbit_eV": 0.0, "states_at_fermi_level_with_spin_orbit_per_eV_per_atom": 0.56, "dimensions_of_bonding": 3, "is_polar": false, "nearest_neighbours_Å": {"Ni–Ni": 2.64, "Ni–Au": 2.66, "Ba–Au": 3.13}, "neighbours": {"Ba": "12 Au (4 at 3.13 and 8 at 3.36 Å) and 8 Ni at 3.50 Å", "Ni": "2 Ni at 2.64 Å, 8 Au (4 at 2.66 and 4 at 2.78 Å) and 2 Ba at 3.50 Å [icosahedron]", "Au1": "4 Ni at 2.78 Å, 9 Au (5 at 2.84 to 2.91 and 4 at 3.35 Å) and 1 Ba at 3.13 Å", "Au2": "4 Ni at 2.66 Å, 6 Au (2 at 2.84, 2 at 2.90 and 2 at 2.94 Å) and 2 Ba at 3.36 Å [distorted icosahedron]"}, "lowest_mixture_of_other_formulas": [{"formula": "Ba2Au17", "space_group": "R-3m", "share_of_atoms": 0.626, "formation_energy_eV_per_atom": -0.313, "structure_is_from": "Alexandria"}, {"formula": "Ni", "share_of_atoms": 0.308}, {"formula": "BaAu5", "space_group": "P6/mmm", "share_of_atoms": 0.066, "formation_energy_eV_per_atom": -0.486, "structure_is_from": "the Materials Project"}], "energy_above_that_mixture_meV_per_atom": 114}, "structure": {"cell": {"a": 9.175, "c": 5.282}, "sites": [["Ba", "2a", 0, 0, 0], ["Ni", "8f", 0.25, 0.25, 0.25], ["Au", "8i", 0.3414, 0, 0], ["Au", "8j", 0.2737, 0.5, 0]], "relaxed_in": "r²SCAN", "before_relaxation": {"source": "a guess, made by putting other elements into a known structure and scaling its cell", "space_group": "I4/mmm", "cell": {"a": 9.098, "c": 5.444}, "sites": [["Ba", "2a", 0, 0, 0], ["Ni", "8f", 0.25, 0.25, 0.25], ["Au", "8i", 0.3461, 0, 0], ["Au", "8j", 0.2753, 0.5, 0]]}}, "notes_on_the_results": {"notes": ["The magnetic order is undecided, since the lowest states are too close to rank with confidence."]}, "run_times": {"relaxation_and_ground_state": ["The learned potential PET-OMat, first guess at the structure, which DFT may not use (13 atoms): 8 s on 4 vCPUs (AMD EPYC).", "r²SCAN single point, 5 runs (13 atoms): from 14 s (160 k-points, light settings) to 54 s (192 k-points, spin-polarised, light settings) on 4 vCPUs (Intel Xeon), summing to 2.9 min.", "r²SCAN single point, 11 runs (spin-polarised): from 19 s (13 atoms, 384 k-points) to 1.8 min (26 atoms, 96 k-points, light settings) on 16 vCPUs, summing to 9.9 min.", "r²SCAN relaxation, 2 runs (spin-polarised): 25 s (13 atoms, 160 k-points, 5 steps) and 3.7 min (26 atoms, 192 k-points, 4 steps) on 16 vCPUs (Intel Xeon).", "r²SCAN single point (26 atoms, 80 k-points, spin-polarised, light settings): 59 s on 16 vCPUs (Intel Xeon).", "r²SCAN single point with band energies (26 atoms, 192 k-points, bands at 120 k-points, spin-polarised): 3.8 min on 16 vCPUs (Intel Xeon).", "r²SCAN single point with density of states (26 atoms, 54 k-points, 432-point k-mesh for the density of states, spin-polarised): 89 s on 16 vCPUs (Intel Xeon).", "r²SCAN+SOC single point with density of states (26 atoms, 54 k-points, 432-point k-mesh for the density of states): 11 min on 16 vCPUs (Intel Xeon).", "Together these used 8.4 vCPU-hours."]}}